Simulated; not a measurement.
{"formula": "Ca3Ni2Sn3", "space_group": "Cmcm", "property": "orbital make-up of the electronic states", "method": {"name": "r²SCAN, with Löwdin's projections of the states", "program": "our DFT code", "known_error": "In our tests on 61 crystals, our DFT code and VASP agreed within 0.05 eV on a centre and 1 point on a share nine times in ten, but another choice of orbitals often changes a share by 10 to 60% of itself, and typically moves a centre by 0.1 eV, or by 0.3 for an early metal's d and 0.7 for a metal's p."}, "notes": ["Our DFT code projects the states on free atoms' orbitals, made orthogonal by Löwdin's method, and our own script averages over energy, so counts and shares are approximate.", "A shell's centre is the mean energy of the middle 80% of its filled states, over all its element's atoms, and its marks are the means around their 10% and 90% points. Its count includes its share of the bonds, so a formally empty shell has one too.", "Energies are from the Fermi level, and states are counted down to −12 eV, or −17 for Sn 5s and Sn 5p. A shell may have gaps between its marks, so its centre is a mean and needn't be a level. Weight in a distant band can pull a mark far out, and the centre too.", "Densities of states are of both spins, and are converged to about 5%, except beside narrow peaks and in dips. Those at the Fermi level are averaged over about 0.1 eV, so beside a steep edge they take in its tail.", "The rest of the states lies in shells that aren't named, such as most elements' outer s, or in no orbital, as between the atoms. Most metals' empty p shells aren't projected on, so their neighbours' counts and shares take in part of that weight.", "The empty d shell of Ca is projected on for the shares, and not for the counts.", "The d shell of Ca is wide enough to take in part of the neighbours' states, so its weight at the Fermi level can be too high.", "These states are calculated without spin–orbit coupling, which would split Sn 5p."], "values": {"filled_shells": {"Ni 3d": {"electrons_per_atom": 9.0, "centre_eV": -1.59, "lower_mark_eV": -2.5, "upper_mark_eV": -0.8}, "Sn 5s": {"electrons_per_atom": 1.6, "centre_eV": -7.34, "lower_mark_eV": -8.9, "upper_mark_eV": -3.7}, "Sn 5p": {"electrons_per_atom": 3.5, "centre_eV": -2.21, "lower_mark_eV": -4.4, "upper_mark_eV": -0.4}}, "states_at_the_fermi_level_per_eV_per_atom": 0.68, "mean_states_per_eV_per_atom_in_ranges_from_the_fermi_level": {"−1.5 to 0 eV": 1.11, "−0.3 to 0 eV": 0.65, "0 to 0.3 eV": 0.57, "0 to 1.5 eV": 0.42}, "shares_at_the_fermi_level_percent": {"Sn 5p": 38, "Ni 3d": 26, "Ca 3d": 25, "Sn 5s": 2, "the rest": 9}, "states_at_the_fermi_level_per_eV_per_atom_of_its_element": {"Ca 3d": 0.46, "Ni 3d": 0.72, "Sn 5s": 0.037, "Sn 5p": 0.69}}, "structure": {"cell": {"a": 4.482, "b": 11.014, "c": 15.076}, "sites": [["Ca", "4c", 0, 0.1356, 0.25], ["Ca", "8f", 0, 0.4245, 0.1106], ["Ni", "8f", 0, 0.2871, 0.6004], ["Sn", "4c", 0, 0.8349, 0.25], ["Sn", "8f", 0, 0.1388, 0.0382]], "relaxed_in": "r²SCAN", "starting_structure": "a calculated one from the Alexandria database"}, "ground_state": {"method": "r²SCAN", "program": "our DFT code", "energy_above_hull_meV_per_atom": 8, "magnetic_order": "none"}, "notes_on_the_results": {"notes": ["Within 1.5 eV of the Fermi level the density of states, per eV and atom and averaged over about 0.1 eV, is highest (2.73) at −1.40 eV. It stays above half of that from −2.18 to −1.23 eV, which reaches beyond those 1.5 eV. Within 1.5 eV of the Fermi level it is lowest (0.28) at +0.75 eV."]}, "run_times": {"this_property": ["Our DFT code, r²SCAN single point with density of states, 2 runs (16 atoms, 243 k-points, 1,280-point k-mesh for the density of states): 73 to 88 s each on 16 vCPUs (AMD EPYC).", "Of these, the runs added for the analysis of the shells (methods run: r²SCAN) used 19 vCPU-minutes.", "Of these, the runs added for the analysis of the Fermi level (methods run: r²SCAN) used 23 vCPU-minutes.", "A calculation may also rest on runs that weren't added for it."]}}